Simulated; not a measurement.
{"formula": "Ba3ZnNb2O9", "space_group": "P-3m1", "property": "surface energy and band edges", "of": {"face": "(0 1 -1 2)", "termination": "half a plane of O, with BaNbO at 0.53 Å beneath it as cut"}, "method": {"name": "r²SCAN on a slab, with HSE06 for the band edges that are marked so", "program": "dft", "known_error": "In our tests on ten faces, ionisation energies were on average 0.4 eV off in HSE06 and 0.8 in r²SCAN, and up to 1.1 and 1.7 too low (MgO), and seven faces' affinities 0.3 and 0.4 eV off on average, and up to 0.9 and 1.2; the surface energy is untested."}, "notes": ["The cut leaves half of one plane on each side, and a face that ends in a whole plane can have very different values.", "The cut breaks 25.3 Ba–O (2.88 to 2.91 Å), 5.6 Nb–O (2.09 Å) and 2.8 Zn–O (2.13 Å) bonds per nm², for the two new faces together.", "The slab is bare and stoichiometric. A learned potential (PET-OMat) chose its cut and starting positions, from which r²SCAN relaxed it, with its middle held. A reconstruction may have been missed.", "The remaining notes are on the crystal's structure and ground state.", "In a wide-gap oxide of Ti, V, Nb, Ta, Mo or W, the gap in r²SCAN is typically 0 to 15% below the measured edge of absorption, by our tests."], "caution": "Some of these results are doubtful; see the notes after them.", "structure": {"cell": {"a": 5.789, "c": 7.11}, "sites": [["Ba", "1a", 0, 0, 0], ["Ba", "2d", "1/3", "2/3", 0.3352], ["Zn", "1b", 0, 0, 0.5], ["Nb", "2d", "1/3", "2/3", 0.8227], ["O", "3e", 0.5, 0, 0], ["O", "6i", 0.1722, 0.8278, 0.6757]], "relaxed_in": "r²SCAN", "starting_structure": "a calculated one from the Materials Project", "slab": {"atoms": 90, "thickness_A": 17.4, "surface_cell": {"a": 5.79, "b": 12.29, "gamma": 90.0}}}, "values": {"surface_energy_J_per_m2": 0.91, "ionisation_energy_eV": 5.78, "electron_affinity_eV": 2.42, "ionisation_energy_hse06_eV": 6.49, "electron_affinity_hse06_eV": 2.14, "gap_at_face_eV": 3.36, "tensile_surface_stress_averaged_over_directions_N_per_m": 0.9, "outer_atoms_move_out_from_slab_middle_A": {"O": 0.4}}, "ground_state": {"method": "r²SCAN", "program": "dft", "energy_above_hull_meV_per_atom": 0, "magnetic_order": "none"}, "notes_on_the_results": {"notes": ["Relaxing moves O atoms by up to 1.5 Å, so the values are of a face that has rearranged, and may no longer end as it was cut."]}, "run_times": {"this_property": ["The learned potential PET-OMat, first guess at the structure, which DFT may not use (15 atoms): 9 s on 4 vCPUs (Intel Xeon).", "The learned potential PET-OMat, screening and relaxations of candidate slabs, 3 runs (at most 128 atoms): from 58 s (1 face) to 10 min (12 faces) on 16 vCPUs, summing to 15 min.", "r²SCAN relaxation in a fixed cell, 6 runs (6 k-points, cell with vacuum): from 28 s (60 atoms, 7 steps) to 2.5 min (120 atoms, 9 steps) on 16 vCPUs (AMD EPYC), summing to 7.9 min.", "r²SCAN single point, 5 runs: from 21 s (30 atoms, 32 k-points) to 74 s (60 atoms, 8 k-points, cell with vacuum) on 4 vCPUs, summing to 3.4 min.", "r²SCAN single point, 8 runs (cell with vacuum): from 17 s (60 atoms, 6 k-points) to 1.9 min (120 atoms, 6 k-points) on 16 vCPUs (AMD EPYC), summing to 7.4 min.", "r²SCAN single point with band energies, 3 runs (cell with vacuum): from 90 s (90 atoms, 8 k-points, bands at 18 k-points) to 3.6 min (120 atoms, 6 k-points, bands at 17 k-points) on 16 vCPUs (AMD EPYC), summing to 7.6 min.", "r²SCAN single point with band energies (15 atoms, 36 k-points, bands at 1 k-point): 8 s on 4 vCPUs (AMD EPYC).", "HSE06 single point with band energies (15 atoms, 36 k-points, bands at 2 k-points): 14 s on 16 vCPUs (AMD EPYC).", "HSE06 single point, 2 runs (60 atoms, cell with vacuum): 15 min (3 k-points) and 18 min (6 k-points) on 16 vCPUs (AMD EPYC).", "HSE06 single point (90 atoms, 4 k-points, cell with vacuum): 52 min on 32 vCPUs (AMD EPYC).", "Together these used 47 vCPU-hours.", "These runs were for 3 cuts of its faces together."]}}